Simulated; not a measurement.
{"formula": "UO2Br", "space_group": "Cmcm", "property": "lattice thermal conductivity", "of": {"temperature_K": 300}, "method": {"name": "the phonons' Boltzmann equation by relaxation times, with three-phonon and isotope scattering but none by spins, and wave-like tunnelling between branches, on forces from r²SCAN+rVV10", "program": "The DFT code and phono3py 4.13, with our own scripts for the force constants", "known_error": "In our tests near 300 K, some in PBEsol, crystals that were too anharmonic for this method or had imaginary modes came out at 0.3 to 4 times the measured value."}, "notes": ["An element's sites are numbered in the order in which the structure lists them.", "The vibrations are calculated without spin–orbit coupling, which can shift them with such heavy atoms.", "The remaining notes are on the crystal's structure and ground state.", "A partly filled 5f shell has several states in r²SCAN, and a calculation can end in one that is up to 0.1 eV per atom above the lowest, with another gap and another ranking of the magnetic orders.", "The ground state's moments on uranium are the spins alone, without the orbital moments that spin–orbit coupling brings. The real moments on uranium, and their order, may be quite different, or they may vanish.", "r²SCAN puts the filled 5f levels of uranium too high and the empty ones too low, so the real gap may be much wider than r²SCAN's, as it was by 1.5 to 2 eV in our tests of three dioxides.", "With spin–orbit coupling a gap in r²SCAN+rVV10 is usually too narrow, so it needn't be nearer the real one than the gap without.", "r²SCAN+rVV10 can choose the wrong magnetic order, or give one to a crystal that really has none."], "caution": "Some of these results are doubtful; see the notes after them.", "structure": {"cell": {"a": 4.114, "b": 20.158, "c": 4.001}, "sites": [["U", "4c", 0, 0.078, 0.25], ["O", "4c", 0, 0.5778, 0.25], ["O", "4c", 0, 0.9641, 0.25], ["Br", "4c", 0, 0.8143, 0.25]], "relaxed_in": "r²SCAN+rVV10", "starting_structure": "a measured one from the Crystallography Open Database"}, "values": {"conductivity_W_per_m_K": null}, "ground_state": {"method": "r²SCAN+rVV10", "program": "dft", "energy_above_hull_meV_per_atom": 0, "magnetic_order": "antiferromagnetic"}, "notes_on_the_results": {"notes": ["Those differ slightly, which adds to the error of any difference between the runs, and can by itself fail a check.", "The conductivity isn't settled, since the fitted force constants give imaginary phonons, among them one of 236i cm⁻¹ at Γ, moving the atoms mostly along c, with 81% of its kinetic energy on O (77% on O2) and 15% on U, so the crystal is probably unstable at 0 K in this method.", "With the imaginary modes simply left out, phono3py gives 2.6 W/(m K) at 300 K, as a mean over directions, with principal values from 0.58 to 4.1. That is by relaxation times and tunnelling, and without four-phonon scattering. It may be far off, and counts as no value. In our test in DFT, five real crystals with modes of up to 110i cm⁻¹ came out at 0.3 to 1.9 times their measured conductivities.", "The forces are those of the antiferromagnetic state that was calculated, at 0 K. Its spins then have less symmetry than the crystal, so the fit averages the force constants over their domains, and misses the harmonic forces by 7.7%. Heat that the spins carry is left out, and so is their scattering of phonons. That scattering would lower the lattice's part, above all where the spins are disordered. In our test at 300 K, MnF₂, MnO and MnTe, and NiO and Fe₂O₃ with a U, came out at 0.7 to 1.4 times their measured conductivities, but Cr₂O₃ at 3.4 times.", "Its harmonic spectrum, by frozen waves, leaves it unsettled whether any mode is imaginary.", "The remaining notes are on the crystal's structure and ground state.", "In its magnetic order, a distortion shifts atoms by up to 0.06 Å, which is averaged out in the structure that is given."]}, "run_times": {"this_property": ["Drawing of randomly displaced supercells: 1 s on 4 vCPUs (AMD EPYC).", "r²SCAN+rVV10 single point, 71 runs (spin-polarised): from 36 s (48 atoms, 6 k-points) to 5.8 min (80 atoms, 12 k-points) on 16 vCPUs (AMD EPYC), summing to 2.8 h.", "r²SCAN+rVV10 single point, with its SCF unconverged (80 atoms, 2×2×2 k-mesh, spin-polarised): 20 min on 16 vCPUs (AMD EPYC).", "r²SCAN+rVV10 single point (80 atoms, 2×2×2 k-mesh, spin-polarised): 65 min on 32 vCPUs (AMD EPYC).", "PBEsol+U single point, 4 runs (16 atoms, spin-polarised): from 24 s (18 k-points, light settings) to 97 s (32 k-points) on 4 vCPUs (AMD EPYC), summing to 3.6 min.", "PBEsol+U search for the lowest filling of the orbitals, 2 runs (16 atoms, 8 k-points, spin-polarised, light settings): 33 to 43 s each on 4 vCPUs (AMD EPYC).", "PBEsol+U relaxation, 2 runs (16 atoms, spin-polarised): 2.5 min (120 k-points, 2 steps) and 6.5 min (32 k-points, 24 steps) on 16 vCPUs (AMD EPYC).", "PBEsol+U single point with band energies, 3 runs (16 atoms, 120 k-points, spin-polarised): from 41 s (bands at 30 k-points) to 57 s (bands at 135 k-points) on 16 vCPUs (AMD EPYC), summing to 2.3 min.", "PBEsol+U DFPT permittivity and Born charges with their ground state (16 atoms, 50 k-points, 256-point k-mesh for the field's response in a reduced basis, spin-polarised): 4.8 min on 32 vCPUs (AMD EPYC).", "phono3py, harmonic phonons, after a fit of force constants to given forces (8 atoms, 1,350 q-points): 28 s on 16 vCPUs (AMD EPYC).", "phono3py, phonon Boltzmann transport by relaxation times with three-phonon scattering, after a fit of force constants to given forces (8 atoms, 1,350 q-points): 3.4 min on 16 vCPUs (AMD EPYC).", "Together these used 92 vCPU-hours."]}}